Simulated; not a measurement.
{"formula": "MnCo2Ga3", "space_group": "P4/mmm", "property": "phonon-limited electrical resistivity", "method": {"name": "An attempt at harmonic phonons and their coupling to each spin's electrons by linear response in PBEsol, without spin–orbit coupling, and then at the Boltzmann equation with the spins held as they came out, whose result our own script scales to the converged plasma energies", "program": "dft"}, "notes": ["Magnons and disorder of the spins are left out. They add to the resistivity and mix the two spins' currents, the more so the nearer the ordering temperature is, which isn't calculated here.", "These numbers are for spins that are held in order, which can itself make directions differ. If the real crystal orders only below 300 K, or not at all, then at 300 K its current isn't polarised, and any disordered moments may scatter more than the phonons do.", "It's in PBEsol since we don't run r²SCAN's linear response on magnets.", "The remaining notes are on the crystal's structure and ground state.", "r²SCAN puts the magnetic metals Cr, Fe and Co too low in energy beside many of their compounds, so one that has been made can seem unstable, most of all where that element is among its competing phases.", "r²SCAN can give a metal moments that are too large, or that the real one lacks, and can choose the wrong order."], "caution": "Some of these results are doubtful; see the notes after them.", "values": {"resistivity_300K_microohm_cm": null}, "structure": {"cell": {"a": 2.803, "c": 9.469}, "sites": [["Mn", "1a", 0, 0, 0], ["Co", "2g", 0, 0, 0.346], ["Ga", "1d", 0.5, 0.5, 0.5], ["Ga", "2h", 0.5, 0.5, 0.1894]], "relaxed_in": "r²SCAN", "starting_structure": "a calculated one from the Alexandria database"}, "ground_state": {"method": "r²SCAN", "program": "dft", "energy_above_hull_meV_per_atom": 51, "magnetic_order": "antiferromagnetic"}, "notes_on_the_results": {"notes": ["No value is given. Its Fermi surface has features that are too fine for the mesh. There were 2 runs, in which the phonons' mesh, the k-points and the Fermi surface's mesh stood for supercells of the following widths. At 11, 33 and 89 Å, the Fermi surface wasn't well resolved. At 11, 33 and 133 Å, the same happened. No larger mesh was tried, by our limits on a calculation's memory and time.", "The run's numbers follow all the same. They may be far off.", "The DFT code relaxed the crystal again in PBEsol, starting from the ground state's magnetic order, where its volume is 4.2% smaller. The moments within its atoms' spheres are 46% below the ground state's. Linear response gave its harmonic phonons and their coupling to each spin's electrons, on a mesh that stands for a supercell 11 Å wide.", "With the spins held as they came out, the Boltzmann equation gives a perfect crystal 20.4 μΩ cm from phonons at 300 K, as the inverse of its mean conductivity. It is 19.4 in the plane of a and b, and 22.8 along c. The mean free path, weighted by the current, is 11.9 nm.", "Carriers, in PBEsol: those of each spin have a plasma energy of 2.38 eV and 0.26 states per eV per atom, with λ = 0.31 and λ_tr = 0.24. λ_tr counts each collision by how much it turns the current.", "The two spins conduct alike along every direction, so the current isn't polarised.", "By Drude's formula, the resistivity is scaled from the plasma energies on the Fermi surface's mesh to the converged ones. On half as many points along each axis of that mesh, it differs by up to 3%. For a spin that carries much of the current, the density of states on the mesh for the Fermi surface is 18% above the converged one, so λ is probably about as much too high. These numbers are from the run at 11, 33 and 133 Å. At q = (0, 0, 0.25), q = (0.5, 0, 0.25) and q = (0.5, 0.5, 0.25) in the reciprocal axes of the cell that is given, where a distortion would double the magnetic cell, the phonons are merely interpolated, so an instability there could be missed."], "on_the_method": {"known_error": "It leaves out magnons and disorder of the spins, and in our tests it gave 0.24 to 0.79 times the measured resistivities of seven magnets that are ordered at 300 K, and Fe's current a polarisation of 21%, against 77% measured in a film (arXiv:2412.20531). Those runs had passed the checks that this one failed."}}, "run_times": {"this_property": ["PBEsol single point, 2 runs (12 atoms, spin-polarised): 8 s (64 k-points) and 38 s (676 k-points) on 4 vCPUs (Intel Xeon).", "PBEsol relaxation (12 atoms, 242 k-points, spin-polarised, 7 steps): 19 s on 16 vCPUs (Intel Xeon).", "PBEsol DFPT electron–phonon coupling with its ground state and Boltzmann resistivity, 2 runs (12 atoms, 432 k-points, 16-point q-mesh, spin-polarised): 71 min (8,192-point fine k- and q-mesh) and 3.3 h (27,648-point fine k- and q-mesh) on 60 vCPUs (Intel Xeon).", "Together these used 269 vCPU-hours."]}}